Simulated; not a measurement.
{"material": "amorphous SiO₂/largely crystalline HfO₂ with an oxide layer of 50% La and 50% Mo", "family": "dipole layers between amorphous silica and largely crystalline hafnia", "design": {"dopant": "La", "codopant": "Mo", "share": 50}, "added_cations_1e14_per_cm2": {"La": 3.63, "Mo": 3.63}, "method": "Learned potentials made this structure. NEP89 quenched the two films, and PET-MAD relaxed them, and then, with every mass set to 25 u, melted the middle of the stack at 5000 K, held it at 3200 K for 4.5 ps, cooled it to 1400 K in 9 ps and then to 100 K, and relaxed it. r²SCAN at 500 eV (PAW, Γ point, dipole correction) then relaxed it for up to 12 steps, towards 0.12 eV/Å. Atoms tagged 0 stayed where the potentials put them, and those tagged 2 moved as one body. The undoped stacks' and crystalline oxides' values were calculated beforehand in the DFT code, with the same PAW files. A threshold shift is the vacuum step of a blank, which is the same stack with a layer of HfO₂, less this stack's.", "check_against_measurements": "This method missed its check: for six elements, differences between mean shifts were 0.32 V off, where 0.25 was allowed and predicting no change gives 0.44. That supports a large change's direction, and not its size. The other quantities are unchecked. No measured shift was compared for Mo.", "limits": "There is no silicon channel, gate metal or fixed charge, and the layer was put at the interface by hand. The potentials have no explicit long-range electrostatics. PET-MAD's energies favour large dipoles more than r²SCAN's do, so it probably exaggerates differences between layers. The slab's free faces can set its gap. The melt's height is fixed by an assumed volume for each oxide, which the added thickness mostly repeats.", "note": "This is one small glass. Its step scatters from glass to glass by 0.6 to 1.2 V, depending on the layer, so only the mean of many is a prediction. A state's shares are as the DFT code divides it among the atoms, and another division would give other shares.", "zero_of_the_shifts": "The blank only adds HfO₂ to HfO₂, which should shift nothing, yet its vacuum step lies 0.26 ± 0.05 V from that of the stack with no layer, for an unknown cause. So the zero of these shifts is unsure by about that much, and those from the blank were mostly more negative than the measured ones.", "threshold_shift_of_all_cells_V": {"mean": -0.446, "standard_error": 0.066, "cells": 127, "mean_from_the_stack_with_no_layer": -0.179}, "r2SCAN": {"vacuum_step_hafnia_less_silica_eV": -1.268, "slab_gap_eV": 2.527, "highest_filled_state_shares": {"Si": 0.0, "O": 0.95, "Hf": 0.04, "La": 0.0, "Mo": 0.01}, "lowest_empty_state_shares": {"Si": 0.01, "O": 0.4, "Hf": 0.01, "La": 0.01, "Mo": 0.57}, "threshold_shift_V": -0.258, "largest_force_left_eV_per_angstrom": 0.071, "dopants": {"La": {"effective_coordination_number": 5.96, "oxygen_bond_angstrom": 2.468, "share_of_its_oxygens_on_Si": 0.27, "share_of_its_oxygens_on_Hf": 0.45}, "Mo": {"effective_coordination_number": 4.02, "oxygen_bond_angstrom": 1.799, "share_of_its_oxygens_on_Si": 0.24, "share_of_its_oxygens_on_Hf": 0.24}}, "Si_O_Si_bridges": 43, "oxygens_on_one_Si": 10, "O_O_bonds": 0}, "structure_from_the_learned_potentials": {"cell_angstrom": [10.5, 10.5, 30.0], "elements": "Si Si O O Si O Si O Si Si O O O O O O Si O O Si O O Si O O O O O Si O O O O Si O O Si Si O O Si O Si Si O O Si Si O O O O O O Si O O O O O O O Si O O Si O Si Si O O Si O O O Hf Hf O Hf Hf O Hf Hf O O O O O O Hf O O O O O O O O O Hf Hf O O O Hf Hf O O O Hf O O O O Hf O Hf O O Hf Hf O Hf Hf Hf Hf O O O O O Hf O Hf O O O O O Hf O O O Hf La O O O O O La O O La Mo O O O O O Mo Mo Mo O O O O La O O", "tags": "10101111000111100010000110110000000110011110001110101001110001100001000111221222111212212211122122212112111212222121112212112121112222112121112211111111111111111111111111", "positions_angstrom": [[9.773, 6.524, 11.799], [3.743, 7.962, 6.115], [7.859, 9.198, 14.936], [6.683, 7.696, 8.01], [6.758, 9.485, 16.163], [9.612, 6.832, 10.218], [6.032, 9.691, 12.096], [2.704, 5.618, 9.167], [7.82, 4.75, 7.168], [2.595, 2.684, 7.444], [5.491, 1.182, 6.281], [1.871, 9.888, 11.936], [3.394, 4.272, 12.816], [4.49, 9.897, 12.579], [6.104, 10.029, 10.495], [7.615, 5.301, 8.686], [2.109, 6.927, 8.424], [10.08, 1.79, 8.281], [6.357, 6.82, 10.406], [6.416, 6.373, 8.894], [4.412, 10.348, 8.243], [3.906, 3.559, 7.764], [4.159, 0.345, 6.707], [7.14, 0.143, 12.885], [6.398, 8.179, 12.522], [9.396, 4.462, 7.005], [0.595, 7.894, 19.051], [3.914, 0.844, 10.529], [6.806, 7.455, 6.398], [1.114, 6.364, 7.292], [6.284, 1.548, 8.778], [2.072, 2.208, 8.881], [2.573, 7.153, 5.263], [4.028, 4.717, 8.885], [5.128, 5.672, 8.232], [0.114, 5.208, 12.242], [10.229, 8.135, 9.477], [6.64, 1.864, 7.212], [7.368, 5.939, 6.143], [3.041, 1.522, 12.951], [0.322, 9.345, 11.978], [8.784, 3.005, 12.348], [8.439, 10.314, 13.9], [9.496, 8.738, 6.47], [3.752, 9.564, 5.815], [1.523, 3.654, 6.771], [3.272, 0.284, 11.938], [0.553, 2.326, 9.458], [4.528, 4.232, 10.353], [0.493, 5.216, 5.075], [5.691, 5.521, 12.473], [6.892, 3.44, 6.935], [10.117, 9.404, 10.494], [9.544, 8.254, 8.031], [1.056, 6.641, 5.7], [9.786, 9.983, 13.05], [1.339, 7.922, 9.402], [0.4, 1.638, 10.952], [3.296, 7.754, 7.679], [2.926, 1.389, 6.554], [8.011, 1.134, 6.815], [8.249, 6.392, 12.346], [4.793, 4.189, 11.977], [10.473, 7.84, 5.518], [5.292, 7.533, 5.782], [9.605, 1.288, 6.787], [10.063, 10.273, 6.405], [5.198, 0.494, 9.521], [0.107, 3.94, 6.067], [7.954, 8.522, 5.928], [10.096, 2.412, 5.678], [6.687, 6.686, 11.972], [2.6, 8.802, 17.536], [0.722, 9.393, 21.222], [1.982, 4.028, 23.108], [8.702, 0.527, 24.49], [7.11, 5.339, 19.288], [4.701, 7.533, 22.914], [3.455, 0.529, 24.499], [6.116, 2.278, 23.389], [3.327, 5.843, 17.678], [1.921, 9.381, 19.42], [1.804, 2.239, 19.507], [9.953, 4.031, 22.904], [0.536, 0.553, 19.099], [9.952, 0.53, 22.908], [4.751, 2.282, 24.866], [5.891, 9.381, 21.25], [4.701, 0.533, 22.912], [0.869, 5.779, 23.39], [7.462, 2.792, 16.907], [8.725, 6.099, 20.425], [0.263, 2.282, 21.104], [9.95, 7.53, 22.904], [1.982, 7.531, 23.109], [5.686, 0.36, 19.116], [10.0, 2.282, 24.864], [7.56, 9.28, 24.913], [7.559, 5.775, 24.918], [7.093, 9.441, 19.475], [6.116, 9.279, 23.392], [3.554, 5.814, 20.596], [2.116, 4.149, 15.354], [2.309, 2.279, 24.925], [10.092, 7.494, 20.725], [9.774, 0.382, 20.752], [3.093, 0.629, 19.321], [2.31, 9.28, 24.924], [2.794, 2.984, 17.892], [3.454, 7.529, 24.501], [7.231, 0.529, 23.098], [4.701, 4.036, 22.914], [1.981, 0.529, 23.111], [3.148, 2.567, 20.898], [0.869, 2.279, 23.393], [5.69, 2.203, 21.316], [4.969, 6.526, 16.722], [6.053, 5.643, 21.232], [10.001, 9.275, 24.864], [8.705, 7.526, 24.49], [9.915, 4.276, 20.67], [7.558, 2.277, 24.913], [4.589, 0.58, 20.791], [4.732, 7.354, 20.792], [0.868, 9.278, 23.392], [1.805, 4.682, 17.386], [7.232, 4.029, 23.099], [10.457, 9.343, 16.526], [10.101, 3.413, 16.821], [8.268, 4.62, 15.01], [7.228, 7.527, 23.106], [3.454, 4.029, 24.5], [10.0, 5.776, 24.861], [8.704, 4.026, 24.489], [0.628, 5.83, 21.323], [8.356, 0.695, 19.428], [4.751, 5.78, 24.876], [8.691, 9.043, 20.698], [2.308, 5.78, 24.92], [4.524, 4.075, 20.852], [6.441, 5.312, 17.215], [5.544, 3.931, 19.178], [4.753, 9.282, 24.87], [6.114, 5.777, 23.397], [6.89, 2.59, 14.164], [5.672, 2.914, 12.367], [2.014, 1.447, 15.48], [8.785, 5.68, 17.783], [4.443, 2.645, 15.157], [8.324, 3.754, 19.64], [5.157, 2.114, 17.593], [5.64, 8.355, 16.305], [6.125, 7.465, 19.264], [9.173, 0.913, 17.17], [10.42, 3.269, 11.93], [0.898, 2.913, 13.327], [8.722, 1.158, 14.743], [4.245, 6.162, 15.001], [0.824, 4.097, 19.169], [7.702, 9.433, 17.525], [8.532, 4.295, 16.705], [2.781, 2.575, 14.485], [1.288, 8.22, 16.44], [6.238, 0.521, 16.052], [0.929, 6.427, 16.39], [3.443, 8.9, 20.564], [0.281, 7.718, 12.387], [2.383, 6.056, 13.897], [0.161, 3.811, 10.042], [1.962, 8.38, 14.848]]}, "structure_after_r2SCAN": {"cell_angstrom": [10.5, 10.5, 30.0], "elements": "Si Si O O Si O Si O Si Si O O O O O O Si O O Si O O Si O O O O O Si O O O O Si O O Si Si O O Si O Si Si O O Si Si O O O O O O Si O O O O O O O Si O O Si O Si Si O O Si O O O Hf Hf O Hf Hf O Hf Hf O O O O O O Hf O O O O O O O O O Hf Hf O O O Hf Hf O O O Hf O O O O Hf O Hf O O Hf Hf O Hf Hf Hf Hf O O O O O Hf O Hf O O O O O Hf O O O Hf La O O O O O La O O La Mo O O O O O Mo Mo Mo O O O O La O O", "tags": "10101111000111100010000110110000000110011110001110101001110001100001000111221222111212212211122122212112111212222121112212112121112222112121112211111111111111111111111111", "positions_angstrom": [[9.752, 6.607, 11.775], [3.743, 7.962, 6.115], [7.853, 9.308, 14.762], [6.683, 7.696, 8.01], [6.765, 9.768, 15.938], [9.571, 6.885, 10.196], [6.022, 9.719, 12.056], [2.707, 5.623, 9.174], [7.82, 4.75, 7.168], [2.595, 2.684, 7.444], [5.491, 1.182, 6.281], [1.927, 9.939, 11.845], [3.355, 4.377, 12.722], [4.523, 10.057, 12.596], [6.054, 9.977, 10.442], [7.615, 5.301, 8.686], [2.109, 6.927, 8.424], [10.08, 1.79, 8.281], [6.343, 6.821, 10.405], [6.416, 6.373, 8.894], [4.412, 10.348, 8.243], [3.906, 3.559, 7.764], [4.159, 0.345, 6.707], [7.217, 0.169, 12.693], [6.255, 8.184, 12.508], [9.396, 4.462, 7.005], [0.726, 8.224, 18.736], [3.936, 0.924, 10.498], [6.806, 7.455, 6.398], [1.114, 6.364, 7.292], [6.284, 1.548, 8.778], [2.072, 2.208, 8.881], [2.573, 7.153, 5.263], [4.028, 4.717, 8.885], [5.128, 5.672, 8.232], [0.084, 5.279, 12.174], [10.234, 8.163, 9.466], [6.64, 1.864, 7.212], [7.368, 5.939, 6.143], [2.964, 1.631, 12.881], [0.378, 9.416, 11.907], [8.72, 3.116, 12.216], [8.484, 10.402, 13.748], [9.496, 8.738, 6.47], [3.752, 9.564, 5.815], [1.523, 3.654, 6.771], [3.295, 0.389, 11.912], [0.553, 2.354, 9.442], [4.547, 4.232, 10.325], [0.493, 5.216, 5.075], [5.789, 5.439, 12.451], [6.892, 3.44, 6.935], [10.147, 9.461, 10.438], [9.544, 8.254, 8.031], [1.056, 6.641, 5.7], [9.865, 10.056, 12.981], [1.341, 7.913, 9.41], [0.37, 1.695, 10.936], [3.296, 7.754, 7.679], [2.926, 1.389, 6.554], [8.011, 1.134, 6.815], [8.245, 6.55, 12.353], [4.774, 4.194, 11.942], [10.473, 7.84, 5.518], [5.292, 7.533, 5.782], [9.605, 1.288, 6.787], [10.063, 10.273, 6.405], [5.196, 0.507, 9.51], [0.107, 3.94, 6.067], [7.954, 8.522, 5.928], [10.096, 2.412, 5.678], [6.665, 6.712, 11.974], [2.661, 9.17, 17.217], [0.88, 9.713, 20.928], [2.122, 4.36, 22.822], [8.841, 0.858, 24.204], [7.213, 5.69, 18.978], [4.84, 7.864, 22.629], [3.595, 0.861, 24.214], [6.256, 2.61, 23.104], [3.347, 6.182, 17.381], [2.069, 9.72, 19.11], [1.929, 2.576, 19.25], [10.092, 4.363, 22.618], [0.675, 0.885, 18.821], [10.091, 0.862, 22.622], [4.891, 2.614, 24.58], [6.026, 9.718, 20.978], [4.84, 0.864, 22.626], [1.008, 6.111, 23.104], [7.508, 3.046, 16.619], [8.863, 6.439, 20.097], [0.401, 2.612, 20.833], [10.09, 7.862, 22.619], [2.121, 7.863, 22.824], [5.823, 0.708, 18.865], [10.139, 2.613, 24.578], [7.699, 9.612, 24.628], [7.698, 6.106, 24.633], [7.228, 9.784, 19.224], [6.256, 9.611, 23.106], [3.696, 6.159, 20.314], [2.085, 4.394, 15.148], [2.448, 2.611, 24.639], [10.235, 7.817, 20.426], [9.925, 0.703, 20.479], [3.23, 0.976, 19.041], [2.449, 9.611, 24.638], [2.885, 3.341, 17.651], [3.593, 7.861, 24.216], [7.37, 0.86, 22.812], [4.841, 4.368, 22.628], [2.12, 0.861, 22.826], [3.294, 2.905, 20.618], [1.008, 2.61, 23.108], [5.841, 2.537, 21.037], [4.995, 6.794, 16.406], [6.192, 5.972, 20.953], [10.14, 9.607, 24.578], [8.844, 7.857, 24.205], [10.013, 4.615, 20.392], [7.697, 2.608, 24.627], [4.724, 0.932, 20.519], [4.877, 7.692, 20.513], [1.007, 9.61, 23.107], [1.824, 5.003, 17.132], [7.371, 4.361, 22.814], [10.473, 9.624, 16.28], [10.129, 3.718, 16.58], [8.315, 4.84, 14.721], [7.367, 7.859, 22.82], [3.593, 4.36, 24.215], [10.139, 6.108, 24.575], [8.844, 4.358, 24.203], [0.75, 6.154, 21.032], [8.5, 1.033, 19.186], [4.89, 6.112, 24.59], [8.845, 9.369, 20.415], [2.447, 6.111, 24.635], [4.66, 4.424, 20.574], [6.469, 5.573, 16.898], [5.659, 4.26, 18.901], [4.892, 9.613, 24.584], [6.253, 6.108, 23.111], [6.903, 2.682, 14.027], [5.548, 2.851, 12.308], [1.998, 1.696, 15.434], [8.786, 6.038, 17.428], [4.409, 2.89, 14.997], [8.439, 4.11, 19.314], [5.198, 2.406, 17.344], [5.651, 8.644, 16.16], [6.29, 7.799, 19.01], [9.341, 1.261, 16.933], [10.378, 3.345, 11.866], [0.818, 3.002, 13.29], [8.761, 1.266, 14.562], [4.251, 6.484, 14.685], [0.897, 4.413, 18.905], [7.738, 9.84, 17.27], [8.548, 4.589, 16.422], [2.743, 2.774, 14.359], [1.302, 8.499, 16.223], [6.192, 0.772, 15.692], [0.929, 6.696, 16.138], [3.588, 9.221, 20.242], [0.309, 7.781, 12.321], [2.323, 6.288, 13.694], [0.182, 3.854, 9.978], [1.938, 8.617, 14.613]]}, "run_times": ["melt and quench of 2 cells with the learned potential PET-MAD, 64 runs (170 atoms): 2,538 to 6,444 s each on 4 vCPUs (AMD EPYC, Intel Xeon).", "r²SCAN relaxation, 128 runs (170 atoms): 143 to 1,009 s each on 16 vCPUs (AMD EPYC, Intel Xeon).", "HSE06 single point, 4 runs (170 atoms): 505 to 1,265 s each on 16 vCPUs (AMD EPYC, Intel Xeon)."]}